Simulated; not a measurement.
{"formula": "IrVO5", "space_group": "C2/c", "property": "pair of antisites", "of": {"defect": "Ir and V on each other's sites", "charge": 0}, "method": {"name": "r²SCAN supercell, relaxed in a fixed cell", "program": "dft", "known_error": "It wasn't checked against measurement; in our tests larger cells changed it by up to 0.52 eV, and may change it by more where the two atoms aren't neighbours or leave their sites."}, "notes": ["Two nearby atoms of unlike elements, from among Ir and V, were exchanged in an antiferromagnetic supercell of 70 atoms that repeats every 10.4 Å, and all atoms were relaxed in the fixed cell.", "The values leave out spin–orbit coupling.", "The remaining notes are on the crystal's structure and ground state.", "Without a U, r²SCAN can turn an insulating oxide or halide with moments into a metal.", "r²SCAN can give a metal moments that are too large, or that the real one lacks, and can choose the wrong order."], "caution": "Some of these results are doubtful; see the notes after them.", "structure": {"cell": {"a": 7.637, "b": 7.628, "c": 7.215, "beta": 119.27}, "sites": [["Ir", "4a", 0, 0, 0], ["V", "4e", 0, 0.3844, 0.25], ["O", "4e", 0, 0.9535, 0.25], ["O", "8f", 0.0161, 0.2506, 0.4469], ["O", "8f", 0.2065, 0.4809, 0.844]], "relaxed_in": "r²SCAN", "starting_structure": "a calculated one from the Alexandria database"}, "values": {"energy_to_exchange_two_nearby_atoms_eV": 1.63}, "ground_state": {"method": "r²SCAN", "program": "dft", "energy_above_hull_meV_per_atom": 65, "magnetic_order": "antiferromagnetic"}, "notes_on_the_results": {"notes": ["The pair is Ir–V (3.44 Å), whose exchange takes 1.63 eV.", "The mean distance to the atoms that were nearest to each site goes from 1.92 to 1.89 Å with V on Ir's site (6 O, which end at 1.69 to 2.20 Å) and from 1.71 to 1.81 Å with Ir on V's site (4 O). Those atoms are each site's nearest before the swap, and needn't be so afterwards.", "It has a net moment of 0.30 μB.", "A learned potential (PET-OMat) finds the crystal itself ready to distort, which may be its own error, so DFT started from the undistorted crystal. Other minima weren't looked for, and one may be lower.", "The remaining notes are on the crystal's structure and ground state.", "Spin–orbit coupling takes the ground state's density of states at the Fermi level from 0.11 to 0.15 per eV per atom.", "The moments vanish in a run with spin–orbit coupling, so the magnetic order that is given may exist only without it."]}, "run_times": {"this_property": ["The learned potential PET-OMat, relaxations of a supercell with an antisite pair (70 atoms, 1 defect position): 2.3 min on 16 vCPUs (AMD EPYC).", "r²SCAN relaxation in a fixed cell, 2 runs (70 atoms, 3×3×3 k-mesh, spin-polarised): 6.8 min (10 steps) and 8.9 min (9 steps) on 16 vCPUs (AMD EPYC).", "r²SCAN single point, 6 runs (spin-polarised): from 62 s (14 atoms, 900 k-points) to 13 min (70 atoms, 180 k-points) on 16 vCPUs (AMD EPYC), summing to 24 min.", "r²SCAN single point (14 atoms, 135 k-points, spin-polarised): 27 s on 4 vCPUs (Intel Xeon 6975P-C).", "Together these used 11 vCPU-hours.", "Its runs, timed or not, include those on the perfect crystal."]}}